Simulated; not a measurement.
{"formula": "Bi5Se5S2", "space_group": "C2/m", "property": "plasma frequency and Fermi velocity", "method": {"name": "r²SCAN+rVV10", "program": "The DFT code and BoltzTraP2 26.3.1", "known_error": "In our tests on 28 metals, its plasma frequencies missed the measured ones by 13% in the median and were mostly too high, most of all in the magnets Fe and FeSn, at 1.7 and 2.6 times the measured."}, "notes": ["BoltzTraP2 interpolated the bands from 1487 irreducible k-points. The sums over the Fermi surface are at 300 K, without spin–orbit coupling. The plasma frequency is Drude's, unscreened. All electrons are taken to have one mean free path λ, which isn't calculated. Correlations that make electrons heavier are left out."], "values": {"plasma_frequency_eV": 2.76, "rms_fermi_velocity_1e5_m_per_s": 5.18, "resistivity_times_mean_free_path_1e-16_ohm_m2": 36.7, "lowest_plasma_frequency_eV": 1.2, "highest_plasma_frequency_eV": 3.73, "resistivity_times_mean_free_path_along_best_axis_1e-16_ohm_m2": 22.4, "resistivity_times_mean_free_path_along_worst_axis_1e-16_ohm_m2": 128}, "structure": {"cell": {"a": 13.542, "b": 4.266, "c": 12.147, "beta": 106.92}, "sites": [["Bi", "2a", 0, 0, 0], ["Bi", "4i", 0.12, 0, 0.4311], ["Bi", "4i", 0.3255, 0, 0.1794], ["Se", "2d", 0, 0.5, 0.5], ["Se", "4i", 0.2697, 0, 0.65], ["Se", "4i", 0.3407, 0, 0.9518], ["S", "4i", 0.0425, 0, 0.7879]], "relaxed_in": "r²SCAN+rVV10", "starting_structure": "a calculated one from the Alexandria database"}, "ground_state": {"method": "r²SCAN+rVV10", "program": "dft", "energy_above_hull_meV_per_atom": 62, "magnetic_order": "none"}, "notes_on_the_results": {"notes": ["The plasma frequency is 3.73 eV along b, 2.74 at 2° from a and 1.20 at 2° from the normal to the ab plane, with a root mean square of 2.76. On their own k-mesh, these sums have 0.30 states per eV and atom at the Fermi level.", "The resistivity times λ is 22.4 × 10⁻¹⁶ Ω m² along b, 34.0 at 3° from a and 128 at 3° from the normal to the ab plane, with a harmonic mean of 36.7."]}, "run_times": {"this_property": ["r²SCAN+rVV10 single point with band energies, 7 runs (12 atoms, 150 k-points): from 19 s (bands at 64 k-points) to 85 s (bands at 1,487 k-points) on 16 vCPUs (AMD EPYC), summing to 4.8 min.", "BoltzTraP2, band interpolation and Boltzmann transport, 4 runs (12 atoms, 5 bands): from 3 s (64 irreducible k-points) to 10 s (1,487 irreducible k-points) on 4 vCPUs (Intel Xeon), summing to 20 s.", "Together these used 78 vCPU-minutes."]}}